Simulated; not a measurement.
{"formula": "La2IrAgAu", "space_group": "P4/nmm", "property": "relaxed structure and formation energy", "method": {"name": "r²SCAN", "program": "our DFT code", "known_error": "On alloys and other crystals with few anions or none in our tests, it missed measured formation enthalpies by 0.05 eV per atom and volumes by 1.5% on average. Its competing phases and elements may have used any of our builds. Put on one zero, their energies agreed within 0.13 meV per atom in nine of ten, but about one magnetic run in fifty ended in another state."}, "notes": ["A learned potential took the relaxation's first steps, and DFT finished it. No distortion of lower symmetry was looked for, except any that an order of spins or orbitals brings, so the crystal may be unstable against one.", "The values with spin–orbit coupling rest on a further run, with no atom moved. All the others leave it out. In our tests on six compounds, our DFT code and VASP differed by 0.01 eV per atom on average in the coupling's effect on the formation energy.", "The hull is built from a list of measured and predicted phases of these elements, in the same method. Most of those were relaxed by a learned potential and then loosely by DFT, which in a few left the potential's cell as it was.", "In our tests the cohesive energies of 22 transition metals missed by 0.4 eV per atom on average, and a compound carries its elements' errors in proportion.", "The states at the Fermi level are averaged over about 0.1 eV.", "A label such as La1 counts that element's sites, in the structure's order.", "The formation energy is relative to double hcp La, fcc Ir, fcc Ag and fcc Au.", "Our list of phases has no other structure of this formula, so none was compared."], "structure": {"origin_choice": 2, "cell": {"a": 4.267, "c": 13.835}, "sites": [["La", "2c", 0.25, 0.25, 0.198], ["La", "2c", 0.25, 0.25, 0.6057], ["Ir", "2c", 0.25, 0.25, 0.3892], ["Ag", "2a", 0.75, 0.25, 0], ["Au", "2c", 0.25, 0.25, 0.8588]], "relaxed_in": "r²SCAN", "before_relaxation": {"source": "a calculated one from the Alexandria database", "space_group": "P4/nmm", "origin_choice": 2, "cell": {"a": 4.278, "c": 13.926}, "sites": [["La", "2c", 0.25, 0.25, 0.1978], ["La", "2c", 0.25, 0.25, 0.605], ["Ir", "2c", 0.25, 0.25, 0.3901], ["Ag", "2a", 0.75, 0.25, 0], ["Au", "2c", 0.25, 0.25, 0.8549]]}}, "values": {"formation_energy_eV_per_atom": -0.677, "energy_above_hull_meV_per_atom": 46, "cohesive_energy_eV_per_atom": 4.93, "band_gap_eV": 0.0, "states_at_fermi_level_per_eV_per_atom": 0.55, "unenhanced_sommerfeld_coefficient_mJ_per_K2_per_mol_of_atoms": 1.3, "density_g_per_cm3": 10.22, "volume_Å3_per_atom": 25.19, "magnetic_order": "none", "formation_energy_with_spin_orbit_eV_per_atom": -0.656, "band_gap_with_spin_orbit_eV": 0.0, "states_at_fermi_level_with_spin_orbit_per_eV_per_atom": 0.56, "dimensions_of_bonding": 3, "is_polar": false, "nearest_neighbours_Å": {"La–Ir": 2.65, "Ag–Au": 2.89}, "neighbours": {"La1": "1 Ir at 2.65 Å, 4 Au at 3.12 Å and 4 Ag at 3.47 Å", "La2": "5 Ir (1 at 2.99 and 4 at 3.02 Å) and 1 Au at 3.50 Å", "Ir": "6 La (1 at 2.65, 1 at 2.99 and 4 at 3.02 Å) [octahedron, uneven bonds]", "Ag": "4 Au at 2.89 Å, 4 Ag at 3.02 Å and 4 La at 3.47 Å [cuboctahedron]", "Au": "4 Ag at 2.89 Å and 5 La (4 at 3.12 and 1 at 3.50 Å)"}, "lowest_mixture_of_other_formulas": [{"formula": "La2IrAu", "space_group": "C2/m", "share_of_atoms": 0.516, "formation_energy_eV_per_atom": -0.896, "structure_is_from": "our own calculations"}, {"formula": "LaAgAu", "space_group": "P-62m", "share_of_atoms": 0.213, "formation_energy_eV_per_atom": -0.636, "structure_is_from": "our own calculations"}, {"formula": "La14Ag51", "space_group": "P-6", "share_of_atoms": 0.165, "formation_energy_eV_per_atom": -0.253, "structure_is_from": "the Materials Project"}, {"formula": "LaIr2", "space_group": "Fd-3m", "share_of_atoms": 0.106, "formation_energy_eV_per_atom": -0.781, "structure_is_from": "the Materials Project"}], "energy_above_that_mixture_meV_per_atom": 46}, "notes_on_the_results": {"notes": ["No lower state came from starting with parallel or opposed spins."]}, "run_times": {"relaxation_and_ground_state": ["The learned potential PET-MAD, first guess at the structure, which DFT may not use (10 atoms): 11 s on 4 vCPUs (AMD EPYC).", "Our DFT code, r²SCAN single point, 9 runs (10 atoms): from 12 s (128 k-points, light settings) to 28 s (128 k-points, spin-polarised, light settings) on 4 vCPUs (AMD EPYC), summing to 3.1 min.", "Our DFT code, r²SCAN single point, 2 runs (20 atoms, 64 k-points, spin-polarised, light settings): 21 s each on 16 vCPUs (AMD EPYC).", "Our DFT code, r²SCAN relaxation (10 atoms, 243 k-points, 6 steps): 16 s on 16 vCPUs (AMD EPYC).", "Our DFT code, r²SCAN single point with band energies (10 atoms, 243 k-points, bands at 111 k-points): 10 s on 16 vCPUs (AMD EPYC).", "Our DFT code, r²SCAN single point with density of states (10 atoms, 147 k-points, 1,176-point k-mesh for the density of states): 12 s on 16 vCPUs (AMD EPYC).", "Our DFT code, r²SCAN+SOC single point with density of states (10 atoms, 147 k-points, 1,176-point k-mesh for the density of states): 49 s on 16 vCPUs (AMD EPYC).", "Together these used 48 vCPU-minutes."]}}